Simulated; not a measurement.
{"formula": "CsCeZn2Br8", "space_group": "R-3", "property": "effective masses", "method": {"name": "r²SCAN+U without spin–orbit coupling or phonons, as the bare bands' conductivity masses, averaged over each edge's carriers at 300 K", "program": "The DFT code and BoltzTraP2 26.3.1"}, "notes": ["A carrier's mass is the harmonic mean over directions.", "The distance to the next band is the least at one k-point, among the states within 0.1 eV of the edge.", "A density-of-states mass is that of one band with both spins which would hold as many carriers.", "The moments are held in their order, which a real crystal may have lost at 300 K. Another order, even of nearly the same energy, can halve or double a heavy mass.", "Values are capped at 50 mₑ. A heavier mass is only rough, and the interpolation's noise can make it far too light.", "These masses can depend strongly on the U, and with the same U two codes differed by a quarter in one of our tests. Real carriers in such a crystal may hop as small polarons, which are left out.", "Coordinates of k are in the reciprocal axes of the conventional cell.", "The remaining notes are on the crystal's structure and ground state.", "In our tests on UO₂, CeO₂ and CeF₃, the gap in r²SCAN+U was about 1 to 3 eV too narrow (against the measured gaps in Chen and Kaltsoyannis, J. Phys. Chem. C 126, 11426, 2022; Lukens et al., Chemical Science, 2023; and Itoh et al., Journal of Luminescence, 2009).", "r²SCAN+U can choose the wrong magnetic order, or give one to a crystal that really has none."], "caution": "Some of these results are doubtful; see the notes after them.", "structure": {"cell": {"a": 6.902, "c": 30.203}, "sites": [["Cs", "3a", 0, 0, 0], ["Ce", "3b", 0, 0, 0.5], ["Zn", "6c", 0, 0, 0.2526], ["Br", "6c", 0, 0, 0.3295], ["Br", "18f", 0.0049, 0.3479, 0.5566]], "relaxed_in": "r²SCAN+U (U = 1 eV on Ce)", "starting_structure": "a calculated one from the Alexandria database"}, "values": {"electron_mass_mₑ": "over 50", "electron_masses_by_direction_mₑ": {"in the ab plane": "over 50", "along c": "over 50"}, "electron_density_of_states_mass_mₑ": 24, "effective_density_of_conduction_states_at_300_K_per_cm3": 3e+21, "conduction_bottom_at": "zone-boundary point k = (0.5, 0, 0.5)", "distance_to_the_next_conduction_band_of_its_spin_eV": 0.0, "distance_to_the_conduction_bottom_of_the_other_spin_eV": 0.85, "hole_mass_mₑ": "over 50", "hole_masses_by_direction_mₑ": {"in the ab plane": "over 50", "along c": "over 50"}, "hole_density_of_states_mass_mₑ": 20, "effective_density_of_valence_states_at_300_K_per_cm3": 2.3e+21, "valence_top_at": "zone-boundary point k = (0, 0, 1.5)", "distance_to_the_next_valence_band_of_its_spin_eV": 0.3, "distance_to_the_valence_top_of_the_other_spin_eV": 0.3}, "ground_state": {"method": "r²SCAN+U", "program": "dft", "energy_above_hull_meV_per_atom": 37, "magnetic_order": "ferromagnetic", "kind_of_order_is_decided_in_this_method": false}, "notes_on_the_results": {"notes": ["Electrons, whose edge lies at the zone-boundary point k = (0.5, 0, 0.5): 110 mₑ in the ab plane and 2100 along c, with a harmonic mean of 170. Their density-of-states mass, that of one band with both spins which would hold as many carriers as all their valleys do, is 24.4 mₑ. At the edge's own wavevector, the next band of its spin lies 0.02 eV higher. Among the states within 0.1 eV of the edge, that vertical distance falls to zero. The other spin's edge lies about 0.85 eV higher.", "The valence band comes within 0.02 eV of its top at the zone-boundary point k = (0.5, 0, 0.5) too.", "Holes, whose edge lies at the zone-boundary point k = (0, 0, 1.5): 21000 mₑ in the ab plane and 48000 along c, with a harmonic mean of 26000. Their band comes within 0.02 eV of that edge at the zone-boundary point k = (0.5, 0, 0.5), where the gap counts as direct. Their density-of-states mass, that of one band with both spins which would hold as many carriers as all their valleys do, is 20.4 mₑ. At the edge's own wavevector, the next band of its spin lies 0.39 eV lower. Among the states within 0.1 eV of the edge, that vertical distance falls to about 0.30 eV. The other spin's edge lies about 0.30 eV lower.", "HSE06 puts the valence top near k = (0.2, 0.4, 1), so the holes' masses may differ from these.", "The gap of these bands, 2.13 eV, is well under HSE06's, 4.20, so their edges may be other states than the real ones, or have other shapes.", "The conduction band may be cerium's 4f, which r²SCAN misplaces.", "The interpolation failed our checks on a uniform k-mesh of 196 points, so these masses are from one of 392, with any finer points near the band edges.", "The remaining notes are on the crystal's structure and ground state.", "The magnetic order is undecided, since the lowest states are too close to rank with confidence."], "on_the_method": {"known_error": "We have no test on magnets or on bands as narrow as its electrons' and holes', whose masses depend strongly on the functional and the U, and whose real carriers often hop as small polarons."}}, "run_times": {"this_property": ["r²SCAN+U single point with band energies, 10 runs (12 atoms, 108 k-points, spin-polarised): from 23 s (bands at 1 k-point) to 83 s (bands at 320 k-points) on 16 vCPUs (Intel Xeon), summing to 9.1 min.", "BoltzTraP2, band interpolation and Boltzmann transport, 2 runs (12 atoms, 8 bands): 5 s (35 irreducible k-points) and 5 s (88 irreducible k-points) on 4 vCPUs (Intel Xeon).", "Together these used 2.4 vCPU-hours."]}}